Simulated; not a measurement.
{"formula": "Cs4Pb3PuBr12", "space_group": "C2/m", "property": "relaxed structure and formation energy", "method": {"name": "r²SCAN+U (U = 1 eV on Pu)", "program": "dft", "known_error": "On 18 oxides and halides of Np and Pu in our tests, each left out of the fit of its elements' energies, it missed measured formation enthalpies by 0.04 eV per atom on average, but, partly against estimated enthalpies, it put some halides 0.05 to 0.27 too low."}, "notes": ["A learned potential took the relaxation's first steps, and DFT finished it. No distortion of lower symmetry was looked for, except any that an order of spins or orbitals brings, so the crystal may be unstable against one.", "The values with spin–orbit coupling rest on a further run, with no atom moved and the spins started along c. All the others leave it out. Without spin–orbit coupling, the formation energy of a compound of Pb or Bi is probably too low.", "The hull is built from a list of measured and predicted phases of these elements, in the same method. Most of those were relaxed by a learned potential and then loosely by DFT, which in a few left the potential's cell as it was.", "The energies of the metals with a U, and of O₂, F₂ and Cl₂, each have a shift that is fitted to measured formation enthalpies.", "The density takes Pu's mass number as 244.", "The states at the Fermi level are averaged over about 0.1 eV.", "A label such as Cs1 counts that element's sites, in the structure's order.", "The formation energy is relative to bcc Cs, fcc Pb, Pu's fitted energy and solid Br₂.", "Our list of phases has no other structure of this formula, so none was compared.", "The moments on plutonium are the spins alone, without the orbital moment, which opposes the spin and is usually as large or larger. The real moments on plutonium, and their order, may be quite different, and in many such metals they vanish. With five 5f electrons plutonium's real moment is about 1 μB at most, and with six it is zero, so a larger spin here doesn't mean a larger real moment.", "Plutonium has no stable isotope, so this crystal is radioactive.", "The formation energy isn't corrected for spin–orbit coupling.", "r²SCAN+U can choose the wrong magnetic order, or give one to a crystal that really has none."], "caution": "Some of these results are doubtful; see the notes after them.", "structure": {"cell": {"a": 11.728, "b": 16.762, "c": 10.214, "beta": 124.84}, "sites": [["Cs", "2a", 0, 0, 0], ["Cs", "2b", 0, 0.5, 0], ["Cs", "4f", 0.25, 0.25, 0.5], ["Pb", "2c", 0, 0, 0.5], ["Pb", "4e", 0.25, 0.25, 0], ["Pu", "2d", 0, 0.5, 0.5], ["Br", "4g", 0, 0.2144, 0], ["Br", "4i", 0.2151, 0, 0.4275], ["Br", "8j", 0.0806, 0.3737, 0.7447], ["Br", "8j", 0.1656, 0.1261, 0.7475]], "relaxed_in": "r²SCAN+U (U = 1 eV on Pu)", "before_relaxation": {"source": "a calculated one from the Alexandria database", "space_group": "Im-3m", "cell": {"a": 11.98}, "sites": [["Cs", "8c", 0.25, 0.25, 0.25], ["Pb", "6b", 0, 0.5, 0.5], ["Pu", "2a", 0, 0, 0], ["Br", "12d", 0.25, 0, 0.5], ["Br", "12e", 0.2454, 0, 0]]}}, "values": {"formation_energy_eV_per_atom": -1.609, "energy_above_hull_meV_per_atom": 53, "band_gap_eV": 0.0, "states_at_fermi_level_per_eV_per_atom": 0.21, "unenhanced_sommerfeld_coefficient_mJ_per_K2_per_mol_of_atoms": 0.49, "density_g_per_cm3": 4.75, "volume_Å3_per_atom": 41.2, "magnetic_order": "ferromagnetic", "kind_of_order_is_decided_in_this_method": false, "net_moment_μB_per_formula_unit": 5.99, "band_gap_with_spin_orbit_eV": 0.0, "states_at_fermi_level_with_spin_orbit_per_eV_per_atom": 0.39, "dimensions_of_bonding": 3, "is_polar": false, "nearest_neighbours_Å": {"Pu–Br": 2.98, "Pb–Br": 2.99, "Cs–Br": 3.58}, "neighbours": {"Cs1": "12 Br (4 at 3.58 to 3.59 and 8 at 4.54 to 4.56 Å) [distorted CsBr₁₂ cuboctahedron]", "Cs2": "8 Br at 3.87 Å [CsBr₈ cube]", "Cs3": "12 Br at 3.81 to 4.51 Å", "Pb1 and Pb2": "6 Br at 2.99 to 3.02 Å [PbBr₆ octahedron]", "Pu": "6 Br (2 at 2.98 and 4 at 2.99 Å) [PuBr₆ octahedron]", "Br1": "2 Pb at 2.99 Å (157° apart) and 3 Cs (1 at 3.59 and 2 at 4.23 Å)", "Br2": "1 Pu at 2.98 Å, 1 Pb at 3.01 Å and 3 Cs (1 at 3.58 and 2 at 4.23 Å)", "Br3": "1 Pu at 2.99 Å, 1 Pb at 3.02 Å and 4 Cs (2 at 3.81 to 3.87 and 2 at 4.49 to 4.56 Å)", "Br4": "2 Pb at 3.00 Å (161° apart) and 4 Cs (2 at 3.81 to 3.87 and 2 at 4.51 to 4.54 Å)"}, "lowest_mixture_of_other_formulas": [{"formula": "CsPb2Br5", "space_group": "I4/mcm", "share_of_atoms": 0.5, "formation_energy_eV_per_atom": -1.349, "structure_is_from": "the Materials Project"}, {"formula": "Cs3PuBr6", "space_group": "P2_1/c", "share_of_atoms": 0.45, "formation_energy_eV_per_atom": -2.081, "structure_is_by_analogy": true}, {"formula": "CsPu2Br7", "space_group": "Pnma", "share_of_atoms": 0.025, "formation_energy_eV_per_atom": -2.049, "structure_is_by_analogy": true}, {"formula": "Pb", "share_of_atoms": 0.025}], "energy_above_that_mixture_meV_per_atom": 53}, "notes_on_the_results": {"notes": ["The crystal's relaxation moved far from the starting structure.", "The crystal's relaxation began in space group Im-3m with 20 atoms in the primitive cell, and didn't keep that symmetry.", "Through its 6 Br, each Pb shares corners with 4 Pb (Pb–Br–Pb 157 to 161°) and 2 Pu. Through its 6 Br, Pu shares corners with 6 Pb. That count leaves out Cs.", "The magnetic order is undecided, since the lowest states are too close to rank with confidence.", "Occupations of the f shells' natural orbitals, out of 1 for each spin, with U = 1 eV on Pu: Pu, majority 1.00, 0.99 × 2, 0.98 × 2, 0.93, 0.02 and minority 0.02 × 3, 0.01 × 3, 0.00. These 5f orbitals are found without spin–orbit coupling, which would mix them, so the real states are combinations of them.", "The electrons with a U may settle in several states, and this is the lowest that a search found in this cell. The orbitals with a U have less symmetry than the starting structure, and the atoms were free to follow. An order of f orbitals can distort a crystal far more here than it really does.", "Any gap is under 0.05 eV. Its Fermi level lies about 0.3 eV above a gap of about 0.4 eV, with 3 electrons between them for every 20 atoms.", "The crystal comes out as a metal with its U, which suits insulators: a U favours moments, and an order of charges or orbitals that would open a gap can be missed."]}, "run_times": {"relaxation_and_ground_state": ["The learned potential PET-OMat, first guess at the structure, which DFT may not use (20 atoms): 9 s on 4 vCPUs (AMD EPYC).", "r²SCAN+U single point, 6 runs (20 atoms, spin-polarised): from 44 s (8 k-points, light settings) to 3.6 min (3×3×3 k-mesh) on 4 vCPUs (Intel Xeon), summing to 11 min.", "r²SCAN+U single point, 12 runs (spin-polarised): from 32 s (20 atoms, 24 k-points, light settings) to 2.1 min (40 atoms, 18 k-points, light settings) on 16 vCPUs (Intel Xeon), summing to 14 min.", "r²SCAN+U search for the lowest filling of the orbitals, 3 runs (20 atoms, spin-polarised, light settings): from 1.8 min (4 k-points) to 12 min (2×2×2 k-mesh) on 4 vCPUs (Intel Xeon), summing to 18 min.", "r²SCAN+U relaxation, 5 runs (spin-polarised): from 9.6 min (20 atoms, 105 k-points, 2 steps) to 40 min (20 atoms, 4×4×4 k-mesh, 16 steps) on 16 vCPUs (Intel Xeon), summing to 98 min.", "r²SCAN+U single point with band energies, 2 runs (20 atoms, 108 k-points, spin-polarised): 4.7 min (bands at 5 k-points) and 7.2 min (bands at 84 k-points) on 16 vCPUs (Intel Xeon).", "r²SCAN+U single point with density of states (20 atoms, 3×3×3 k-mesh, 6×6×6 k-mesh for the density of states, spin-polarised): 87 s on 16 vCPUs (Intel Xeon).", "r²SCAN+U+SOC single point with density of states (20 atoms, 3×3×3 k-mesh, 6×6×6 k-mesh for the density of states): 7.8 min on 32 vCPUs (Intel Xeon).", "Together these used 39 vCPU-hours."]}}